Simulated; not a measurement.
{"film": "porous organosilicate glass (SiCOH) with two methyl groups to three Si", "guest": "Cu", "charge": "0", "method": "Plane-wave PAW DFT in our DFT code, at Γ, in fixed periodic cells with one added atom of the guest. Many starts were proposed by a learned potential, and r²SCAN found every structure here, with a cutoff of 330 eV, coarse grids and a held total spin. Energies are single points at those structures, with a free spin and the program's search for lower electronic states, in r²SCAN, r²SCAN+rVV10 and PBEsol at 570 eV, and in HSE06 and DD-PBE0 at 510 eV. (The cutoffs are smooth, and the program's warnings quote their upper ends, 10% higher.) Another method may prefer another site, spin or path than r²SCAN's. DD-PBE0 is PBE0 with 1/ε∞ of exact exchange, here 0.54. A full shell with a wide gap was tested for a magnetic state only in r²SCAN. There is no spin–orbit coupling, and no thermal or zero-point term. A cell's highest filled and lowest empty Kohn–Sham levels are given where they lie at the guest, shifted for its images, which can put them outside the gap.", "cells": "The film is modelled by 5 periodic cells, with no surface, which were chosen from 12 for a low energy and a wide gap. Each was built from chosen groups, with no dangling bond, by Wooten, Winer and Weaire's bond switching on our own rough springs, at a chosen 1.12 g/cm³ and around a pore about 1 nm wide, so its chemistry is assumed, and a deposited film has more defects. The learned potential PET-MAD-S 1.6 then relaxed each, with or without a brief anneal, and kept whichever of 50 or more local disturbances lowered it, and r²SCAN+rVV10 relaxed it to zero stress. This record uses 3 of them.", "check_against_measurements": "This film and charge haven't been checked. In the method's main check, which it missed, singly charged ions' barriers in SiO₂ and As₂Se₃ were about a quarter too low. Six looser comparisons were from 56% too low to 31% too high, and four disputed or doubtful measurements were missed by factors of 2 to 9.", "known_errors": "Cells' barriers scatter by a median 21% of their mean. A missed chain leaves a barrier too high, and a missed site too low. Searched twice as hard from another seed, 11 barriers under 2.8 eV moved by a mean of 7% (37% at worst). Higher ones are usually too high: 11 moved by a mean of 12% (39% at worst), mostly downwards. The RPA, at r²SCAN's structures, differed from 113 full shells' barriers by a mean of 4%, and VASP's r²SCAN from 14 barriers by 1%. In cells four times as large, 9 barriers at charge +1 moved by a mean of 1.4%, and 3 other saddles weren't found again. Real films have rarer and deeper traps, and other defects, than a few small cells do.", "film_alone": {"atoms_in_a_cell": {"Si": 27, "C": 18, "O": 45, "H": 54}, "density_g_per_cm3": 1.29, "r²SCAN_permittivity_at_Γ_as_a_median_of_three_cells": {"static": 2.59, "optical": 1.85}, "gap_at_Γ_eV": {"r²SCAN": 6.39, "r²SCAN+rVV10": 6.26, "PBEsol": 5.65, "HSE06": 7.02, "DD-PBE0": 10.24}}, "definitions": "A cell's barrier is the highest top on the lowest chain of hops found that takes the guest from its lowest site to a site at least 10 Å away, and counts from the lowest site. The search, in r²SCAN, pulled the guest from the low sites in many directions, ran elastic bands between some of them, converged the saddles that mattered, and relaxed to both sides of each. The other methods were run only at the first site and r²SCAN's one or two highest tops, so they can miss their own highest. It's that atom's own barrier, with no field and no other defect. The charge is the whole cell's, and the barrier has no correction for its images. The film's strain energy is that of its atoms as they stand, with the guest taken away, over the untouched film. Its lasting change compares the last site with the first, each emptied and relaxed. Two of the film's atoms count as bonded up to 0.33 Å over their covalent radii's sum, unless both are Si, Ge, B or P and they share two or more N, O or C neighbours. A bond is listed as broken or made only if their distance also changes by over 0.5 Å, and a metal's contacts with metals, Si or Ge aren't listed.", "this_charge's_mean_energy_over_the_stablest_at_mid-gap_eV": {"r²SCAN": 1.16, "HSE06": 1.5}, "mean_barrier_eV": {"r²SCAN": 0.23, "r²SCAN+rVV10": 0.26, "PBEsol": 0.23, "HSE06": 0.07, "DD-PBE0": 0.05}, "methods_spread_percent_of_r²SCAN's": 91, "methods_agree_on_the_cells'_order": true, "rates": {"about": "log₁₀ of the rate a second of such a move, from each method's mean barrier, with an assumed prefactor of 10¹³ a second, no field, and the film and the charge unchanged. An error of 0.2 eV is 1.5 powers of ten at 400 °C.", "100 °C": {"r²SCAN": 9.9, "r²SCAN+rVV10": 9.5, "PBEsol": 9.9, "HSE06": 12.1, "DD-PBE0": 12.3, "r²SCAN's_slowest_and_fastest_cells": [9.5, 10.3]}, "400 °C": {"r²SCAN": 11.3, "r²SCAN+rVV10": 11.1, "PBEsol": 11.3, "HSE06": 12.5, "DD-PBE0": 12.6, "r²SCAN's_slowest_and_fastest_cells": [11.0, 11.5]}}, "by_cell": {"cell 1": {"search": "100 pulls and 8 bands met 60 sites and 17 converged saddles, in 4,864 force calls, of which the last 3,638 gained little or nothing.", "barrier_eV": {"r²SCAN": 0.23, "r²SCAN+rVV10": 0.26, "PBEsol": 0.22, "HSE06": 0.09, "DD-PBE0": 0.07}, "r²SCAN": {"lowest_site": {"film's_bonds_changed": "none", "neighbours_Å": "O 2.07", "guest's_Bader_charge_e": 0.03, "cell's_moment_μB": 1.0, "guest's_Hirshfeld_moment_μB": 0.73, "highest_filled_level": {"over_the_film's_valence_edge_eV": 3.61, "share_on_the_guest": 0.69}, "lowest_empty_level": {"over_the_film's_valence_edge_eV": 5.15, "share_on_the_guest": 0.61}, "film's_strain_energy_eV": 0.08, "atoms_within_3.6_Å_of_the_guest_xyz": "O 1.11 0.90 -1.49; Si 0.35 0.67 -2.95; H 2.56 1.02 1.33; H -0.30 -1.67 -2.59; H 3.10 -0.43 0.46; Si 2.64 1.42 -1.09; C 3.17 0.66 0.50; H -2.94 -1.45 0.24; H -2.09 -0.52 2.50; O -1.14 1.32 -2.81; C 0.29 -1.13 -3.32"}, "highest_top": {"distance_from_the_lowest_site_Å": 2.0, "film's_bonds_changed_since_then": "none", "neighbours_Å": "H 2.08", "guest's_Bader_charge_e": 0.05, "cell's_moment_μB": 1.0, "guest's_Hirshfeld_moment_μB": 0.76, "highest_filled_level": {"over_the_film's_valence_edge_eV": 2.97, "share_on_the_guest": 0.72}, "lowest_empty_level": {"over_the_film's_valence_edge_eV": 4.47, "share_on_the_guest": 0.65}, "film's_strain_energy_eV": 0.02, "atoms_within_3.6_Å_of_the_guest_xyz": "H 1.83 0.98 -0.03; H 1.14 2.34 0.91; C 1.83 2.08 0.10; H -1.51 -0.15 -2.77; O -0.13 2.53 -1.91; H 1.31 -0.23 2.92; H 1.63 -2.16 -1.87; O 3.09 -1.27 0.67; H 0.08 -0.03 -3.54; Si 1.38 2.94 -1.47"}, "hops": [{"top_eV": 0.11, "neighbours_at_the_top_Å": "O 2.36, O 2.53", "next_site_eV": 0.01, "neighbours_there_Å": "O 2.07", "guest_moves_Å": 0.7, "film's_largest_move_Å": 0.2, "lesser_sites_passed": 2}, {"top_eV": 0.23, "top_is": "a site with next to no barrier beside it", "neighbours_at_the_top_Å": "H 2.08", "next_site_eV": 0.04, "neighbours_there_Å": "O 2.08", "guest_moves_Å": 4.3, "film's_largest_move_Å": 0.7, "lesser_sites_passed": 1}, {"top_eV": 0.2, "neighbours_at_the_top_Å": "O 2.50", "next_site_eV": 0.07, "neighbours_there_Å": "O 2.12", "guest_moves_Å": 3.8, "film's_largest_move_Å": 0.6}, {"top_eV": 0.16, "neighbours_at_the_top_Å": "O 2.54", "next_site_eV": 0.09, "neighbours_there_Å": "O 2.14", "guest_moves_Å": 1.7, "film's_largest_move_Å": 0.4}, {"top_eV": 0.21, "neighbours_at_the_top_Å": "none (the nearest is H at 2.24)", "next_site_eV": 0.03, "neighbours_there_Å": "O 2.11", "guest_moves_Å": 2.7, "film's_largest_move_Å": 0.4}], "film's_bonds_changed_at_the_end": "none", "lasting_change_in_the_film_eV": 0.0}}, "cell 2": {"search": "71 pulls and 6 bands met 53 sites and 23 converged saddles, in 4,376 force calls, of which the last 3,695 gained little or nothing.", "barrier_eV": {"r²SCAN": 0.26, "r²SCAN+rVV10": 0.3, "PBEsol": 0.27, "HSE06": 0.09, "DD-PBE0": 0.06}, "r²SCAN": {"lowest_site": {"film's_bonds_changed": "none", "neighbours_Å": "O 2.10", "guest's_Bader_charge_e": 0.05, "cell's_moment_μB": 1.0, "guest's_Hirshfeld_moment_μB": 0.71, "highest_filled_level": {"over_the_film's_valence_edge_eV": 3.64, "share_on_the_guest": 0.67}, "lowest_empty_level": {"over_the_film's_valence_edge_eV": 5.14, "share_on_the_guest": 0.59}, "film's_strain_energy_eV": 0.08, "atoms_within_3.6_Å_of_the_guest_xyz": "O 1.49 0.64 1.34; H 2.03 -0.46 -1.46; H 1.15 2.55 -1.11; H -0.02 3.09 0.10; H 0.22 -2.15 -2.23; Si 2.06 -0.63 2.25; Si 1.99 2.21 1.18; O 0.76 -1.42 2.79; C 1.04 3.06 -0.15; O -1.66 -2.01 1.96; C 3.10 -0.70 -1.42; O 2.95 -1.58 1.30"}, "highest_top": {"distance_from_the_lowest_site_Å": 10.6, "film's_bonds_changed_since_then": "none", "neighbours_Å": "H 2.03", "guest's_Bader_charge_e": 0.05, "cell's_moment_μB": 1.0, "guest's_Hirshfeld_moment_μB": 0.75, "highest_filled_level": {"over_the_film's_valence_edge_eV": 2.97, "share_on_the_guest": 0.7}, "lowest_empty_level": {"over_the_film's_valence_edge_eV": 4.45, "share_on_the_guest": 0.63}, "film's_strain_energy_eV": 0.02, "atoms_within_3.6_Å_of_the_guest_xyz": "H -1.04 1.75 0.03; H 0.12 2.40 -1.18; C -0.92 2.41 -0.85; H -1.77 -2.13 -1.12; H 2.83 1.25 -0.60; O -1.57 0.44 -2.77; H -1.29 -0.62 2.91; H 2.01 1.77 -2.07; H 2.77 0.19 -2.01; C 2.87 1.23 -1.69; Si -2.08 1.87 -2.19"}, "hops": [{"top_eV": 0.08, "neighbours_at_the_top_Å": "O 2.48, O 2.55", "next_site_eV": 0.02, "neighbours_there_Å": "O 2.12", "guest_moves_Å": 1.3, "film's_largest_move_Å": 0.3}, {"top_eV": 0.21, "neighbours_at_the_top_Å": "O 2.49", "next_site_eV": 0.12, "neighbours_there_Å": "O 2.14", "guest_moves_Å": 3.5, "film's_largest_move_Å": 0.2}, {"top_eV": 0.22, "neighbours_at_the_top_Å": "none (the nearest is O at 2.77)", "next_site_eV": 0.07, "neighbours_there_Å": "O 2.11", "guest_moves_Å": 2.5, "film's_largest_move_Å": 0.2}, {"top_eV": 0.22, "neighbours_at_the_top_Å": "none (the nearest is H at 2.42)", "next_site_eV": 0.12, "neighbours_there_Å": "O 2.10", "guest_moves_Å": 3.7, "film's_largest_move_Å": 0.5}, {"top_eV": 0.26, "neighbours_at_the_top_Å": "H 2.03", "next_site_eV": 0.19, "neighbours_there_Å": "H 1.92", "guest_moves_Å": 3.4, "film's_largest_move_Å": 0.5, "lesser_sites_passed": 1}], "film's_bonds_changed_at_the_end": "none", "lasting_change_in_the_film_eV": 0.0}}, "cell 3": {"search": "129 pulls and 11 bands met 50 sites and 20 converged saddles, in 5,217 force calls, of which the last 3,655 gained little or nothing.", "barrier_eV": {"r²SCAN": 0.2, "r²SCAN+rVV10": 0.23, "PBEsol": 0.2, "HSE06": 0.04, "DD-PBE0": 0.02}, "r²SCAN": {"lowest_site": {"film's_bonds_changed": "none", "neighbours_Å": "O 2.10", "guest's_Bader_charge_e": 0.06, "cell's_moment_μB": 1.0, "guest's_Hirshfeld_moment_μB": 0.7, "highest_filled_level": {"over_the_film's_valence_edge_eV": 3.74, "share_on_the_guest": 0.66}, "lowest_empty_level": {"over_the_film's_valence_edge_eV": 5.23, "share_on_the_guest": 0.58}, "film's_strain_energy_eV": 0.08, "atoms_within_3.6_Å_of_the_guest_xyz": "O -0.62 1.92 -0.57; H 0.74 0.97 2.48; O 1.92 2.15 -0.95; Si -2.24 2.05 -0.35; H 2.40 -1.79 -0.63; H 0.51 -3.05 -0.02; Si 0.59 3.05 -0.72; O -2.59 1.75 1.20; O -2.95 0.99 -1.32"}, "highest_top": {"distance_from_the_lowest_site_Å": 6.5, "film's_bonds_changed_since_then": "none", "neighbours_Å": "none (the nearest is H at 2.54)", "guest's_Bader_charge_e": 0.08, "cell's_moment_μB": 1.0, "guest's_Hirshfeld_moment_μB": 0.74, "highest_filled_level": {"over_the_film's_valence_edge_eV": 2.95, "share_on_the_guest": 0.71}, "lowest_empty_level": {"over_the_film's_valence_edge_eV": 4.37, "share_on_the_guest": 0.66}, "film's_strain_energy_eV": 0.01, "atoms_within_3.6_Å_of_the_guest_xyz": "H 1.23 2.10 -0.73; H -1.85 -1.18 1.37; O -1.57 1.79 1.93; O 3.15 0.13 0.90; C 2.25 2.45 -0.53; H -0.64 -3.12 1.11; O 0.04 0.32 3.36; C -2.30 -0.93 2.33; Si -1.53 0.58 3.02; H -0.63 0.56 -3.34; O 1.84 1.96 2.27; O 2.19 -2.20 1.68; Si 2.90 1.75 1.03"}, "hops": [{"top_eV": 0.19, "neighbours_at_the_top_Å": "none (the nearest is O at 2.72)", "next_site_eV": 0.05, "neighbours_there_Å": "O 2.14", "guest_moves_Å": 5.6, "film's_largest_move_Å": 0.2, "lesser_sites_passed": 1}, {"top_eV": 0.1, "neighbours_at_the_top_Å": "O 2.44, O 2.44", "next_site_eV": 0.05, "neighbours_there_Å": "O 2.11", "guest_moves_Å": 1.5, "film's_largest_move_Å": 0.3}, {"top_eV": 0.2, "neighbours_at_the_top_Å": "none (the nearest is H at 2.54)", "next_site_eV": 0.08, "neighbours_there_Å": "O 2.15", "guest_moves_Å": 3.1, "film's_largest_move_Å": 0.4}, {"top_eV": 0.12, "neighbours_at_the_top_Å": "O 2.40, O 2.51", "next_site_eV": 0.04, "neighbours_there_Å": "O 2.08", "guest_moves_Å": 3.0, "film's_largest_move_Å": 0.2}], "film's_bonds_changed_at_the_end": "none", "lasting_change_in_the_film_eV": 0.0}}}, "run_times": ["further relaxations at one charge, in r²SCAN at the searches' cutoff, in our DFT code, 3 runs (145 atoms): 109 to 157 s each on one H200.", "a stretch of the search for hops, in r²SCAN at the searches' cutoff, in our DFT code, 3 runs (145 atoms): 893 to 1,132 s each on one H200.", "single points in r²SCAN, with the search for lower states, in our DFT code, 9 runs (144 to 145 atoms): 177 to 618 s each on 8 vCPUs (AMD EPYC, Intel Xeon).", "single points in r²SCAN, then r²SCAN+rVV10, then PBEsol, with the search for lower states, in our DFT code, 9 runs (145 atoms): 177 to 318 s each on 8 vCPUs (AMD EPYC).", "single points in HSE06, then DD-PBE0, with the search for lower states, in our DFT code, 9 runs (145 atoms): 28 to 43 s each on one H200.", "relaxations of the film with the guest taken out, in r²SCAN at the searches' cutoff, in our DFT code, 3 runs (144 atoms): 186 to 189 s each on 4 vCPUs (Intel Xeon)."]}